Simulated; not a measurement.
{"formula": "Ba2Cu(OH)6", "space_group": "P2_1/c", "property": "surface energy and band edges", "of": {"face": "(0 1 0)", "termination": "H, with half a plane of O4H2 at 0.61 Å and BaH at 1.79 Å beneath it as cut"}, "method": {"name": "r²SCAN on a slab, with HSE06 for the band edges that are marked so", "program": "dft", "known_error": "Magnets with a gap are untested, and on ten faces of other crystals ionisation energies were on average 0.8 eV too low in r²SCAN and 0.4 eV off in HSE06, and up to 1.7 and 1.1 too low."}, "notes": ["The slab was started in the crystal's magnetic order, and no other was tried at the face.", "The band edges are the crystal's own, and leave out the face's states in the gap.", "The moments are sizes, for each element's outermost atoms, however deep those lie. Each is within a sphere whose radius is about 0.4 of its atom's shortest bond, so a change in that bond at the face changes the value by that alone.", "The cut isn't flat, but goes round some atoms.", "The cut breaks 16.0 Ba–O (2.72 to 2.91 Å) bonds per nm², besides 8.0 H···O (1.85 to 2.23 Å) hydrogen bonds, for the two new faces together.", "The slab's atoms weren't shaken in DFT, so any distortion that orders the orbitals at the face may have been missed. In our tests with a U on six faces whose ions have a choice of orbitals, shaking lowered two surface energies, by 12 and 23%.", "The slab is bare and stoichiometric. A learned potential (PET-OMat) chose its cut and starting positions, from which r²SCAN relaxed it, with its middle held. A reconstruction may have been missed.", "The remaining notes are on the crystal's structure and ground state.", "r²SCAN can choose the wrong magnetic order, or give one to a crystal that really has none."], "caution": "The crystal's structure or ground state is in some doubt; see the notes after the results.", "values": {"surface_energy_J_per_m2": 0.62, "ionisation_energy_eV": 4.64, "electron_affinity_eV": 2.7, "ionisation_energy_hse06_eV": 5.88, "electron_affinity_hse06_eV": 1.56, "gap_at_face_eV": 1.77, "filled_surface_states_above_valence_top_eV": 0.17, "tensile_surface_stress_averaged_over_directions_N_per_m": -0.1, "outer_atoms_move_out_from_slab_middle_A": {"H": -0.33}, "moment_within_spheres_of_topmost_atoms_μB": {"Cu": 0.67}, "their_moment_within_spheres_in_the_crystal_μB": {"Cu": 0.67}}, "structure": {"cell": {"a": 6.011, "b": 6.504, "c": 10.038, "beta": 124.08}, "sites": [["Ba", "4e", 0.2858, 0.0693, 0.7485], ["Cu", "2a", 0, 0, 0], ["O", "4e", 0.1389, 0.0266, 0.2279], ["O", "4e", 0.1905, 0.7383, 0.0388], ["O", "4e", 0.451, 0.2492, 0.0602], ["H", "4e", 0.2703, 0.5811, 0.7921], ["H", "4e", 0.2789, 0.7372, 0.9814], ["H", "4e", 0.3455, 0.1488, 0.4782]], "relaxed_in": "r²SCAN", "starting_structure": "a measured one from the Crystallography Open Database", "slab": {"atoms": 90, "thickness_A": 19.5, "surface_cell": {"a": 6.01, "b": 8.32, "gamma": 92.7}}}, "ground_state": {"method": "r²SCAN", "program": "dft", "energy_above_hull_meV_per_atom": 0, "magnetic_order": "antiferromagnetic", "kind_of_order_is_decided_in_this_method": false}, "notes_on_the_results": {"notes": ["Another cut of this face gives 0.56 J/m².", "The remaining notes are on the crystal's structure and ground state.", "The magnetic order is undecided, since the lowest states are too close to rank with confidence.", "The gap depends on the order: in r²SCAN and on the same k-points, another state, with a net moment of 1.0 μB per formula unit, has a gap that is 0.12 eV narrower.", "Without a U, the gap in r²SCAN of a compound with moments on an open d shell can be several times too narrow."]}, "run_times": {"this_property": ["The learned potential PET-OMat, first guess at the structure, which DFT may not use (30 atoms): 13 s on 4 vCPUs (AMD EPYC).", "The learned potential PET-OMat, screening and relaxations of candidate slabs, 4 runs: from 2.1 min (at most 96 atoms, 1 face) to 9.6 min (at most 96 atoms, 11 faces) on 16 vCPUs, summing to 20 min.", "r²SCAN relaxation in a fixed cell, 8 runs (spin-polarised, cell with vacuum): from 44 s (60 atoms, 6 k-points, 7 steps) to 1.9 min (90 atoms, 9 k-points, 6 steps) on 16 vCPUs (AMD EPYC), summing to 9.5 min.", "r²SCAN single point, 17 runs (spin-polarised): from 15 s (30 atoms, 48 k-points) to 2.5 min (90 atoms, 20 k-points, cell with vacuum) on 16 vCPUs (AMD EPYC), summing to 15 min.", "r²SCAN single point with band energies, 5 runs (spin-polarised): from 10 s (30 atoms, 24 k-points, bands at 1 k-point) to 3.6 min (90 atoms, 20 k-points, bands at 20 k-points, cell with vacuum) on 16 vCPUs (AMD EPYC), summing to 13 min.", "HSE06 single point with band energies (30 atoms, 24 k-points, bands at 2 k-points, spin-polarised): 51 s on 16 vCPUs (AMD EPYC).", "HSE06 single point, 4 runs (60 atoms, spin-polarised, cell with vacuum): from 92 s (4 k-points) to 3.0 min (6 k-points) on 16 vCPUs (AMD EPYC), summing to 8.0 min.", "Together these used 18 vCPU-hours.", "These runs were for 4 cuts of its faces together."]}}